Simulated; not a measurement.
{"formula": "Sc3AuGa3", "space_group": "Imm2", "property": "magnetic ground state among collinear orders", "method": {"name": "r²SCAN", "program": "dft", "known_error": "On metals with no moment on V to Ni or in an f shell in our tests, it told rightly whether a magnet has a net moment or is an antiferromagnet in 4 of 7, gave moments to 7 of 18 that have no magnetic order, and made weak magnets' moments several times too large. Its competing phases and elements may have used any of our builds. Put on one zero, their energies agreed within 0.13 meV per atom in nine of ten, but about one magnetic run in fifty ended in another state."}, "notes": ["The moments are spins alone, and a site's is that within a sphere whose radius is about 0.4 of its atom's shortest bond.", "A label such as Sc1 counts that element's sites, in the structure's order.", "The values with spin–orbit coupling rest on a further run, with no atom moved and the spins started along c. All the others leave it out.", "The polarisation is averaged over about 0.1 eV."], "caution": "Some of these results are doubtful; see the notes after them.", "values": {"magnetic_order": "ferromagnetic", "kind_of_order_is_decided_in_this_method": false, "net_moment_μB_per_formula_unit": 0.54, "magnetisation_T": 0.047, "site_moments_μB": {"Sc1": 0.09, "Sc2": 0.15, "Sc3": 0.06}, "spin_polarisation_at_fermi_level_percent": 24, "with_spin_orbit": {"sizes_of_spin_moments_μB": {"Sc": {"from": 0.04, "to": 0.18}}, "net_spin_moment_μB_per_formula_unit": 0.61}, "without_it_on_the_same_k_points": {"sizes_of_spin_moments_μB": {"Sc": {"from": 0.05, "to": 0.18}}, "net_spin_moment_μB_per_formula_unit": 0.62}, "list_of_orders": [{"order": "parallel spins", "energy_meV_per_magnetic_atom": 0}, {"order": "spins opposed in all of the Sc2–Sc2 pairs at 9.60 Å", "energy_meV_per_magnetic_atom": 2.1}, {"order": "no moments", "energy_meV_per_magnetic_atom": 10.8}]}, "structure": {"cell": {"a": 3.399, "b": 4.248, "c": 18.407}, "sites": [["Sc", "2a", 0, 0, 0], ["Sc", "2a", 0, 0, 0.3906], ["Sc", "2b", 0, 0.5, 0.1947], ["Au", "2b", 0, 0.5, 0.7635], ["Ga", "2a", 0, 0, 0.5492], ["Ga", "2a", 0, 0, 0.8451], ["Ga", "2b", 0, 0.5, 0.627]], "relaxed_in": "r²SCAN", "starting_structure": "a calculated one from the Alexandria database"}, "ground_state": {"method": "r²SCAN", "program": "dft", "energy_above_hull_meV_per_atom": 48}, "notes_on_the_results": {"notes": ["By their coarse meshes of k-points, the list's energies can be several meV off.", "The magnetic order is undecided, since the lowest states are too close to rank with confidence. One of them has opposed spins and no net moment, and the values are for another. DFT often gives a metal weak moments that the real one lacks, so this one's may not be real.", "This is the lowest state found from ten collinear starts. The list's distances and energies, per magnetic atom, are from rougher runs with fewer k-points, on the structure relaxed from parallel spins. With the full k-points, and relaxed only where that promised a gain, the best other state lies 1.0 meV per magnetic atom higher. The atoms that count as magnetic here are 2/3 of the Sc."]}}